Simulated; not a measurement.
{"formula": "Mg3ZrTi2N6", "space_group": "C2/m", "property": "point defect", "of": {"defect": "Ti vacancy"}, "method": {"name": "r²SCAN supercell at one k-point, searched from several starting structures in PBEsol, corrected for its size, and set against HSE06's band edges", "program": "VASP 6.6.1, with our DFT code for the band edges and the permittivity, and pydefect 0.10.1 for the correction"}, "notes": ["Charges from +2 to −4 were calculated, in a supercell of 96 atoms whose images lie 10.7 Å apart. There, at one mean-value k-point, away from Γ, VASP relaxed 42 defect structures with PBEsol, and then, with r²SCAN, the best at each charge that the defect held. A relaxation stops, often at its first step in the second functional, once it is predicted to gain under 4 meV more in the first or 8 meV in the second, and that gain is counted. One that runs out of steps may have up to 50 meV left. The size correction (after Kumagai and Oba) uses a static permittivity taken as 26 to over 200 by axis. In our DFT code's perturbation theory with r²SCAN a polar vibration is imaginary, at 46i cm⁻¹, so the crystal has no static permittivity of its own, and that vibration is taken as real and very soft.", "At a charge of −2 or above, the vacancy's holes can bond the anions around it in many ways. So further starting structures brought those anions together, or moved one towards the empty site. The most promising new structures, if any, were also relaxed in r²SCAN, and count where it finds them clearly lower. A still lower one isn't ruled out.", "N₂ is taken as no richer than at 1000 K and 1 bar, and all else is at 0 K.", "Only the nearest neighbours are listed, so longer bonds may be left out."], "caution": "Some of these results are doubtful; see the notes after them.", "structure": {"cell": {"a": 5.337, "b": 9.25, "c": 5.338, "beta": 109.42}, "sites": [["Mg", "2a", 0, 0, 0], ["Mg", "4g", 0, 0.3308, 0], ["Zr", "2d", 0, 0.5, 0.5], ["Ti", "4h", 0, 0.1667, 0.5], ["N", "4i", 0.2332, 0, 0.7341], ["N", "8j", 0.2505, 0.1723, 0.2684]], "relaxed_in": "r²SCAN", "starting_structure": "a calculated one from the Alexandria database"}, "values": {"host_band_gap_eV": 1.51, "stable_charges": [2, -4], "further_charges_may_be_stable": true, "transition_levels": [{"charges": "+2/-4", "above_valence_band_eV": 0.65, "below_conduction_band_eV": 0.86}], "formation_energy_with_fermi_level_at_valence_band_top_eV": {"+2": 4.79, "+1": 5.93, "-4": 8.71}, "formation_energy_with_fermi_level_in_mid_gap_eV": 5.69, "growth_for_these_energies": {"favours_the_defect": "most", "chemical_potentials_from_elements_at_0_K_eV": {"Ti": -3.35}, "in_equilibrium_with": ["the phases into which the crystal would decompose, in its place", "N₂ gas at 1000 K and 1 bar", "solid MgTiN₂ from the Materials Project", "solid Mg₃N₂ from the Materials Project"]}, "opposite_growth": {"chemical_potentials_from_elements_at_0_K_eV": {"Ti": -1.64}, "in_equilibrium_with": ["the phases into which the crystal would decompose, in its place", "elemental Mg", "solid MgTiN₂ from the Materials Project", "solid MgTi₃N₄ from Alexandria"], "adds_to_formation_energy_eV": 1.71}, "capture_of_a_carrier": {"charge_before": 1, "captures": "hole", "zero_phonon_line_eV": 1.14, "relaxation_energy_eV": 0.73, "mean_phonon_energy_meV": 79, "huang_rhys_factor": 9.2, "classical_barrier_to_nonradiative_capture_eV": 0.06, "emission_peak_if_radiative_eV": null, "emission_width_at_300_K_eV": null}}, "ground_state": {"method": "r²SCAN", "program": "our DFT code", "energy_above_hull_meV_per_atom": 27, "magnetic_order": "none"}, "notes_on_the_results": {"notes": ["By its imaginary polar vibration the perfect crystal would distort at 0 K, and these numbers are for the undistorted form.", "Aligned by the mean electrostatic potential, HSE06's valence-band top lies 0.44 eV below r²SCAN's, and its conduction-band bottom 0.21 eV above r²SCAN's, whose gap is 0.86 eV with the supercell's settings. Unless it is said below, a deep level stays put while those edges move, so its depth changes by that edge's shift.", "The level (+2/−4) is where those two charges cross, but the charge −2 may be stable between them, since a further hole may well be held like the one before it, but this method can't show by how much. The charge of +2 may not be stable at all, since the state at a charge of −2 may lie lower.", "At a charge of −4, its 6 nearest N (at first 2.11 Å away) move about 0.2 Å outwards. At a charge of +2, one N atom nearby moves 1.9 Å, and then has 2 N at 1.33 Å.", "These energies put the crystal 27 meV per atom above its competing phases of other formulas, which is within the functional's error, so it is taken as level with them, which narrows the chemical potentials' range or fixes them.", "At a charge of +1 the defect can capture a hole from the valence-band top, which frees 1.14 eV. The atoms then move, by 1.2 amu^½ Å in mass-weighted distance, and give 0.73 eV to phonons, so the emission peaks at 0.42 eV. Of that relaxation, 0.17 eV is the correction for the cell's size, mostly for the ions' polarisation beyond it. The motion and its forces are only those within the cell. By the forces that set off that motion, the phonons' mean energy is 79 meV, and so the Huang–Rhys factor is 9.2. That makes the band 0.56 eV wide at half its height in the cold, and 0.59 eV at 300 K. The two states' parabolas cross 0.06 eV up, which is the classical barrier to capture without light. Any error in HSE06's gap passes into these energies. This capture is at the level (+2/+1), 1.14 eV above the valence-band top and 0.37 eV below the conduction-band bottom. That isn't among the levels above, since the state at a charge of +1 misses being stable by 0.49 eV where it comes nearest. In that state, with one unpaired electron and 47% of the atoms' spin on one N, one N atom nearby moves 1.8 Å, and then has 2 N at 1.42 Å. Stiff modes rule the phonons' mean energy, so the Huang–Rhys factor is a lower bound. By these energies so much of what the capture frees goes to phonons that it would hardly give light, so its peak and width are only for information. In our tests in GaN, this method's emission peaks were 0.15 to 0.9 eV too low.", "These further numbers aren't settled. By r²SCAN's own states, at +2, +1, 0, −1, −2 and −4, without the trapped one, (+2/−4) lies 0.65 eV above the valence-band top.", "With the Fermi level at the valence-band top, the formation energy is 7.16 eV at a charge of 0, 8.13 eV at −1 and 8.67 eV at −3. By these runs those charges are never stable.", "The remaining notes are on the crystal's structure and ground state.", "At its size, the gap in r²SCAN is typically 20 to 40% too narrow, by our tests, and can be under half the real one."], "on_the_method": {"known_error": "This sort of defect wasn't checked systematically, but donors' levels deeper than 0.1 eV were 0.4 eV from measured ones on average, and anion vacancies' 0.6 eV; formation energies were 0.5 eV off for Schottky and Frenkel pairs, nearly all in halides, and a like calculation of neutral oxygen vacancies was 0.8 eV off."}}, "run_times": {"this_property": ["Our DFT code, r²SCAN single point (12 atoms, 80 k-points): 8 s on 4 vCPUs (Intel Xeon).", "Our DFT code, HSE06 single point with band energies (12 atoms, 5×5×5 k-mesh, bands at 2 k-points): 55 s on 16 vCPUs (Intel Xeon).", "Our DFT code, r²SCAN single point with band energies (12 atoms, 180 k-points, bands at 4 k-points): 11 s on 4 vCPUs (Intel Xeon).", "Our DFT code, r²SCAN DFPT Γ-point phonons, permittivity and Born charges with their ground state (12 atoms, 5×5×5 k-mesh, further k-points of its own for the field's response): 49 s on 16 vCPUs (Intel Xeon).", "pydefect, finite-size charge corrections, 43 runs: 2 to 8 s each on 4 vCPUs, summing to 2.0 min.", "Its runs, timed or not, include those on the perfect crystal, and any on an element, but not those behind its hull of competing phases."]}}